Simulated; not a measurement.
{"series": "The shifted antiphase boundary on (1 1 0) in zinc-blende crystals", "what_changes": "the crystal", "about": "These values are gathered from the members' own records, and the series may have further members that aren't given here. A pair of members is compared in the methods that have both. The methods disagree on it if two put it in opposite orders, each by more than any stated margin, and it's otherwise too close to tell if one is within that margin. Signs are counted likewise. A percentage is null where the mean size is within the margin. Agreement between methods doesn't show that they're right.", "quantities": [{"quantity": "the fault's energy, in mJ/m²", "methods_and_checks": ["r²SCAN relaxed a member in the DFT code, with plane waves and PAW, and any other functional is a single point on that structure, scaled to its own volume but for HSE06 and TASK. Boundaries of this sort haven't been checked against measurements."], "members": [{"member": "BeSe", "r2SCAN": 643.0, "HSE06": 641.0, "PBEsol": 650.0, "LDA": 705.0}, {"member": "BeTe", "r2SCAN": 551.0, "HSE06": 555.0, "PBEsol": 565.0, "LDA": 608.0}, {"member": "BN", "r2SCAN": 3022.0, "HSE06": 2969.0, "PBEsol": 2970.0, "LDA": 3130.0}, {"member": "BP", "r2SCAN": 1844.0, "HSE06": 1828.0, "PBEsol": 1773.0, "LDA": 1856.0}, {"member": "BAs", "r2SCAN": 1546.0, "HSE06": 1542.0, "PBEsol": 1489.0, "LDA": 1569.0}, {"member": "AlN", "r2SCAN": 1139.0, "HSE06": 1113.0, "PBEsol": 1119.0, "LDA": 1178.0}, {"member": "AlP", "r2SCAN": 688.0, "HSE06": 675.0, "PBEsol": 646.0, "LDA": 683.0}, {"member": "AlAs", "r2SCAN": 631.0, "HSE06": 618.0, "PBEsol": 585.0, "LDA": 621.0}, {"member": "AlSb", "r2SCAN": 528.0, "HSE06": 513.0, "PBEsol": 487.0, "LDA": 517.0}, {"member": "SiC", "r2SCAN": 1680.0, "HSE06": 1685.0, "PBEsol": 1644.0, "LDA": 1712.0}, {"member": "ZnS", "r2SCAN": 523.0, "HSE06": 498.0, "PBEsol": 519.0, "LDA": 589.0}, {"member": "ZnSe", "r2SCAN": 440.0, "HSE06": 427.0, "PBEsol": 438.0, "LDA": 496.0}, {"member": "ZnTe", "r2SCAN": 367.0, "HSE06": 363.0, "PBEsol": 372.0, "LDA": 417.0}, {"member": "GaN", "r2SCAN": 1298.0, "HSE06": 1263.0, "PBEsol": 1257.0, "LDA": 1360.0}, {"member": "GaP", "r2SCAN": 820.0, "HSE06": 801.0, "PBEsol": 767.0, "LDA": 824.0}, {"member": "GaAs", "r2SCAN": 700.0, "HSE06": 688.0, "PBEsol": 648.0, "LDA": 701.0}, {"member": "GaSb", "r2SCAN": 551.0, "HSE06": 544.0, "PBEsol": 511.0, "LDA": 554.0}, {"member": "CdS", "r2SCAN": 352.0, "HSE06": 335.0, "PBEsol": 348.0, "LDA": 406.0}, {"member": "CdSe", "r2SCAN": 305.0, "HSE06": 297.0, "PBEsol": 302.0, "LDA": 352.0}, {"member": "CdTe", "r2SCAN": 261.0, "HSE06": 266.0, "PBEsol": 268.0, "LDA": 309.0}, {"member": "InP", "r2SCAN": 585.0, "HSE06": 568.0, "PBEsol": 553.0, "LDA": 603.0}, {"member": "InAs", "r2SCAN": 507.0, "HSE06": 495.0, "PBEsol": 474.0, "LDA": 520.0}, {"member": "InSb", "note": "In HSE06 the DFT code warned of gap_may_close. That is a numerical caution on a cell with little or no gap, and not a finding.", "r2SCAN": 417.0, "HSE06": 410.0, "PBEsol": 391.0, "LDA": 431.0}], "agreement": {"margin": 2.0, "all methods": {"on_each_member's_sign": {"agree": 23, "disagree": 0}, "on_each_pair's_order": {"agree": 245, "disagree": 6, "too_close_to_tell": 2}}, "HSE06 against r2SCAN": {"on_each_member's_sign": {"agree": 23, "disagree": 0}, "on_each_pair's_order": {"agree": 252, "disagree": 0, "too_close_to_tell": 1}, "mean_difference": -13.2, "mean_absolute_difference_as_percent_of_the_mean_size": 1.7, "mean_absolute_difference_in_changes_between_members_as_percent_of_their_mean_size": 2.2}, "PBEsol against r2SCAN": {"on_each_member's_sign": {"agree": 23, "disagree": 0}, "on_each_pair's_order": {"agree": 246, "disagree": 4, "too_close_to_tell": 3}, "mean_difference": -27.0, "mean_absolute_difference_as_percent_of_the_mean_size": 3.5, "mean_absolute_difference_in_changes_between_members_as_percent_of_their_mean_size": 4.5}, "LDA against r2SCAN": {"on_each_member's_sign": {"agree": 23, "disagree": 0}, "on_each_pair's_order": {"agree": 246, "disagree": 6, "too_close_to_tell": 1}, "mean_difference": 32.3, "mean_absolute_difference_as_percent_of_the_mean_size": 4.1, "mean_absolute_difference_in_changes_between_members_as_percent_of_their_mean_size": 5.4}}}, {"quantity": "the narrowing of the gap in the repeated cell, in eV", "methods_and_checks": ["Repeating the fault confines an edge that it doesn't bind, which lessens a narrowing or makes it negative. A lone fault has no such part. r²SCAN relaxed a member in the DFT code, with plane waves and PAW, and any other functional is a single point on that structure, scaled to its own volume but for HSE06 and TASK. Against 12 measured falls of an exciton's energy at stacking faults, HSE06's narrowing had a median error of 23% (0.03 eV). It was within 15% for six of seven faults in 4H-SiC and 78% too large for the (4,1) fault, and 31 to 52% too small in GaN, ZnO and GaAs. Other boundaries' levels weren't checked. Cells half as long again moved five narrowings by 0.02 eV (14%) on average, and more than doubled 3C-SiC's, which is polar."], "members": [{"member": "BeSe", "HSE06": 0.084, "r2SCAN": 0.085, "TASK": 0.09}, {"member": "BeTe", "HSE06": 0.103, "r2SCAN": 0.108, "TASK": 0.128}, {"member": "BN", "HSE06": 0.077, "r2SCAN": 0.091, "TASK": 0.08}, {"member": "BP", "HSE06": 0.168, "r2SCAN": 0.175, "TASK": 0.204}, {"member": "BAs", "HSE06": 0.147, "r2SCAN": 0.192, "TASK": 0.219}, {"member": "AlN", "HSE06": 0.109, "r2SCAN": 0.127, "TASK": 0.133}, {"member": "AlP", "HSE06": 0.181, "r2SCAN": 0.174, "TASK": 0.18}, {"member": "AlAs", "HSE06": 0.187, "r2SCAN": 0.183, "TASK": 0.198}, {"member": "AlSb", "HSE06": 0.309, "r2SCAN": 0.306, "TASK": 0.287}, {"member": "SiC", "HSE06": 0.069, "r2SCAN": 0.073, "TASK": 0.077}, {"member": "ZnS", "HSE06": 0.084, "r2SCAN": 0.072, "TASK": 0.076}, {"member": "ZnSe", "HSE06": 0.064, "r2SCAN": 0.052, "TASK": 0.064}, {"member": "ZnTe", "HSE06": 0.044, "r2SCAN": 0.032, "TASK": 0.086}, {"member": "GaN", "HSE06": 0.135, "r2SCAN": 0.145, "TASK": 0.143}, {"member": "GaP", "HSE06": 0.268, "r2SCAN": 0.336, "TASK": 0.404}, {"member": "GaAs", "HSE06": 0.135, "r2SCAN": 0.128, "TASK": 0.149}, {"member": "GaSb", "HSE06": 0.102, "r2SCAN": 0.092, "TASK": 0.116}, {"member": "CdS", "HSE06": 0.065, "r2SCAN": 0.058, "TASK": 0.068}, {"member": "CdSe", "HSE06": 0.048, "r2SCAN": 0.039, "TASK": 0.061}, {"member": "CdTe", "HSE06": 0.026, "r2SCAN": 0.016, "TASK": 0.037}, {"member": "InP", "HSE06": 0.117, "r2SCAN": 0.113, "TASK": 0.126}, {"member": "InAs", "HSE06": 0.065, "r2SCAN": 0.055, "TASK": 0.085}, {"member": "InSb", "note": "In HSE06 the DFT code warned of gap_may_close. That is a numerical caution on a cell with little or no gap, and not a finding.", "HSE06": 0.043, "TASK": 0.053}], "agreement": {"margin": 0.01, "all methods": {"on_each_member's_sign": {"agree": 23, "disagree": 0}, "on_each_pair's_order": {"agree": 208, "disagree": 7, "too_close_to_tell": 38}}, "TASK against HSE06": {"on_each_member's_sign": {"agree": 23, "disagree": 0}, "on_each_pair's_order": {"agree": 211, "disagree": 7, "too_close_to_tell": 35}, "mean_difference": 0.0189, "mean_absolute_difference_as_percent_of_the_mean_size": 18.9, "mean_absolute_difference_in_changes_between_members_as_percent_of_their_mean_size": 37.1}, "r2SCAN against HSE06": {"on_each_member's_sign": {"agree": 22, "disagree": 0}, "on_each_pair's_order": {"agree": 203, "disagree": 3, "too_close_to_tell": 25}, "mean_difference": 0.00295, "mean_absolute_difference_as_percent_of_the_mean_size": 10.8, "mean_absolute_difference_in_changes_between_members_as_percent_of_their_mean_size": 24.4}}}]}